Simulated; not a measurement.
{"formula": "YHf2Ga9", "space_group": "P4/mmm", "property": "orbital make-up of the electronic states", "method": {"name": "r²SCAN, with Löwdin's projections of the states", "program": "our DFT code", "known_error": "In our tests on 61 crystals, our DFT code and VASP agreed within 0.05 eV on a centre and 1 point on a share nine times in ten, but another choice of orbitals often changes a share by 10 to 60% of itself, and typically moves a centre by 0.1 eV, or by 0.3 for an early metal's d and 0.7 for a metal's p."}, "notes": ["Our DFT code projects the states on free atoms' orbitals, made orthogonal by Löwdin's method, and our own script averages over energy, so counts and shares are approximate.", "A shell's centre is the mean energy of the middle 80% of its filled states, over all its element's atoms, and its marks are the means around their 10% and 90% points. Its count includes its share of the bonds, so a formally empty shell has one too.", "Energies are from the Fermi level, and states are counted down to −17 eV. A shell may have gaps between its marks, so its centre is a mean and needn't be a level. Weight in a distant band can pull a mark far out, and the centre too.", "Densities of states are of both spins, and are converged to about 5%, except beside narrow peaks and in dips. Those at the Fermi level are averaged over about 0.1 eV, so beside a steep edge they take in its tail.", "The rest of the states lies in shells that aren't named, such as most elements' outer s, or in no orbital, as between the atoms. Most metals' empty p shells aren't projected on, so their neighbours' counts and shares take in part of that weight.", "The d shell of Y is wide enough to take in part of the neighbours' states, so its weight in the filled states and at the Fermi level can be too high.", "These states are calculated without spin–orbit coupling, which would split Hf 5d."], "values": {"filled_shells": {"Y 4d": {"electrons_per_atom": 2.5, "centre_eV": -2.96, "lower_mark_eV": -7.1, "upper_mark_eV": -0.7}, "Hf 5d": {"electrons_per_atom": 3.3, "centre_eV": -3.08, "lower_mark_eV": -7.1, "upper_mark_eV": -0.7}, "Ga 4s": {"electrons_per_atom": 1.1, "centre_eV": -6.6, "lower_mark_eV": -10.2, "upper_mark_eV": -2.0}, "Ga 4p": {"electrons_per_atom": 2.0, "centre_eV": -4.07, "lower_mark_eV": -8.9, "upper_mark_eV": -1.1}}, "states_at_the_fermi_level_per_eV_per_atom": 0.3, "mean_states_per_eV_per_atom_in_ranges_from_the_fermi_level": {"−1.5 to 0 eV": 0.31, "−0.3 to 0 eV": 0.27, "0 to 0.3 eV": 0.35, "0 to 1.5 eV": 0.43}, "shares_at_the_fermi_level_percent": {"Ga 4p": 43, "Hf 5d": 24, "Ga 4s": 20, "Y 4d": 8, "the rest": 4}, "states_at_the_fermi_level_per_eV_per_atom_of_its_element": {"Y 4d": 0.28, "Hf 5d": 0.44, "Ga 4s": 0.08, "Ga 4p": 0.17}}, "structure": {"cell": {"a": 4.131, "c": 12.32}, "sites": [["Y", "1a", 0, 0, 0], ["Hf", "2g", 0, 0, 0.3394], ["Ga", "1c", 0.5, 0.5, 0], ["Ga", "2e", 0, 0.5, 0.5], ["Ga", "2h", 0.5, 0.5, 0.335], ["Ga", "4i", 0, 0.5, 0.1751]], "relaxed_in": "r²SCAN", "starting_structure": "a calculated one from the Alexandria database"}, "ground_state": {"method": "r²SCAN", "program": "our DFT code", "energy_above_hull_meV_per_atom": 43, "magnetic_order": "none"}, "notes_on_the_results": {"notes": ["Within 1.5 eV of the Fermi level the density of states, per eV and atom and averaged over about 0.1 eV, is highest (0.55) at +1.45 eV. Within 1.5 eV of the Fermi level it is lowest (0.26) at −0.20 eV."]}, "run_times": {"this_property": ["Our DFT code, r²SCAN single point with density of states (12 atoms, 243 k-points, 1,536-point k-mesh for the density of states): 20 s on 16 vCPUs (AMD EPYC)."]}}